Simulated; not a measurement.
{"formula": "KVO(SO4)2", "space_group": "P2_12_12_1", "property": "band gap", "method": {"name": "HSE06, without phonons or spin–orbit coupling, but for the values that name the coupling", "program": "dft", "known_error": "In our tests on 25 oxides of early transition metals to which it gave 2 to 4 eV, HSE06 missed the measured gap, mostly an edge of absorption, by 0.4 eV on average, and was usually too wide."}, "notes": ["Coordinates of k are in the reciprocal axes of the conventional cell."], "caution": "The crystal's structure or ground state is in some doubt; see the notes after the results.", "values": {"band_gap_eV": 3.22, "gap_type": "direct", "valence_top_at": "Γ", "conduction_bottom_at": "Γ", "least_direct_gap_eV": 3.22, "band_gap_with_spin_orbit_eV": 3.22}, "structure": {"cell": {"a": 4.942, "b": 8.849, "c": 16.309}, "sites": [["K", "4a", 0.2721, 0.0795, 0.0535], ["V", "4a", 0.2427, 0.8412, 0.8041], ["S", "4a", 0.2513, 0.241, 0.8085], ["S", "4a", 0.2401, 0.623, 0.0737], ["O", "4a", -0.0388, 0.1537, 0.2294], ["O", "4a", 0.03, 0.0803, 0.3884], ["O", "4a", -0.0158, 0.3214, 0.7948], ["O", "4a", 0.0587, 0.4198, 0.6418], ["O", "4a", 0.2403, 0.6731, 0.8312], ["O", "4a", 0.2565, 0.7815, 0.0569], ["O", "4a", 0.2972, 0.2368, 0.8959], ["O", "4a", 0.2558, 0.0981, 0.7653], ["O", "4a", 0.2164, 0.4806, 0.5067]], "relaxed_in": "r²SCAN", "starting_structure": "a measured one from the Crystallography Open Database"}, "ground_state": {"method": "r²SCAN", "program": "dft", "energy_above_hull_meV_per_atom": 0, "band_gap_eV": 1.95, "magnetic_order": "none"}, "notes_on_the_results": {"notes": ["The conduction bands are as low at the zone-boundary point k = (0, 0, 0.5), to within 0.01 eV.", "Spin–orbit coupling doesn't change the gap in r²SCAN on this structure, and so is taken not to change HSE06's.", "The remaining notes are on the crystal's structure and ground state.", "The crystal's relaxation moved far from the starting structure."]}, "run_times": {"this_property": ["HSE06 single point with band energies (52 atoms, 18 k-points, bands at 6 k-points): 53 s on 32 vCPUs (AMD EPYC).", "r²SCAN+SOC single point with band energies (52 atoms, 12 k-points, with a search for the band edges over many further k-points): 5.3 min on 16 vCPUs (AMD EPYC).", "Together these used 1.9 vCPU-hours.", "Of these, the runs added for a study of the band edges with spin–orbit coupling (methods run: r²SCAN+SOC) used 85 vCPU-minutes.", "A calculation may also rest on runs that weren't added for it."]}}